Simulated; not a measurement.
{"conductor": "Cu (fcc)", "boundary": "Σ3 (44-5)/(-2-27)[1-10] asymmetric tilt boundary", "disorientation_deg": 60.0, "series": ["The resistance of grain boundaries in Cu (fcc): the misorientation of the (111) twin, on other planes through [1-10]", "The resistance of the Σ3 (44-5)/(-2-27)[1-10] asymmetric tilt boundary in cubic conductors"], "method": "Landauer transmission at zero bias between two semi-infinite perfect crystals, from plane-wave PAW DFT in our DFT code, in r²SCAN, PBEsol and LAK (the meta-GGA of Lebeda, Aschebrock and Kümmel), all on one structure. The junction's potential comes from a slab of 218 atoms, with about 15 Å or more of each crystal, k-points that span 38 Å or more, a Gaussian smearing of 0.1 eV and no search for lower electronic states. Each crystal's potential comes from a bulk run of its own. The plane waves fade out smoothly around 450 eV in r²SCAN, 360 eV in PBEsol and 570 eV in LAK. The conductance per area, G, is averaged over the electrons' energies at 300 K, with the atoms at rest, and is summed over 1,369 inequivalent k-points in r²SCAN, which the program refined. With G₁ and G₂ the perfect crystals' ballistic conductances, the specific resistance is 1/G − (1/G₁ + 1/G₂)/2, a formula that takes the arriving electrons' directions to be randomised. 1 fΩ m² is 10⁻¹⁵ Ω m². In r²SCAN, PBEsol and LAK we left out the program's second self-consistent run, at 300 K and on refined k-points.", "structure_found_by": "The clean boundary is flat, ordered and at 0 K. 2,719 trials on interatomic potentials, ranked by the learned potential PET-MAD, proposed its forms. r²SCAN relaxed the best in a periodic bicrystal, whose boundaries are about 16 Å apart, and this is the lowest that ended soundly, or the simplest that ties with it. It was then set between two perfect crystals at r²SCAN's lattice, which were held at the offset of that bicrystal's grains, and r²SCAN relaxed the 22 Å between them again, in a slab with about 7 Å or more of each.", "tests": "On 15 ordered grain boundaries in 11 conductors, 25 Å of each crystal in the slab changed the resistance by at most 0.5%. Relaxing a region about 10 Å thicker around each of those boundaries changed its resistance by at most 2%. As a second code, SIESTA with TBtrans repeated 200 of our smaller ordered boundaries in PBEsol, on the same structures and by the same formula. Of those, 95 had a guest, and 183 were drawn at random. It gave no result on 2 more. Our DFT code's whole resistance differed from SIESTA's by a median 1.3%, and by at most 20%.", "lab_check": "This method missed its lab check. As a share of what measured polycrystals show for each boundary crossed, which is itself uncertain by up to twofold, the median resistance of clean coincidence boundaries was about 90% in Al, 20% in Cu and 20% in Ni. Against less certain measurements it was about 50% in Au and 80% in Mo. Aluminium's coherent twin resisted 9 times as much as in its one measurement, in each of two programs. Earlier studies by this method missed too, as real boundaries in bulk metals resisted more than the calculated ones.", "results": {"r²SCAN": {"specific_resistance_fOhm_m2": 0.12, "conductance_per_fOhm_m2": 0.9908, "perfect_crystal's_ballistic_conductance_per_fOhm_m2": {"lower grain": 1.12, "upper grain": 1.13}, "percent_of_channels_reflected": {"lower grain": 11.2, "upper grain": 12.6}, "percent_that_must_reflect_for_want_of_a_channel_at_the_same_wavevector_of_this_cell": {"lower grain": 3.0, "upper grain": 5.0}, "program's_estimate_of_the_k_sum's_error_in_the_conductance_percent": 0.3}, "PBEsol": {"specific_resistance_fOhm_m2": 0.121, "conductance_per_fOhm_m2": 0.9909, "perfect_crystal's_ballistic_conductance_per_fOhm_m2": {"lower grain": 1.11, "upper grain": 1.14}, "percent_of_channels_reflected": {"lower grain": 11.0, "upper grain": 12.8}, "percent_that_must_reflect_for_want_of_a_channel_at_the_same_wavevector_of_this_cell": {"lower grain": 3.0, "upper grain": 5.0}, "program's_estimate_of_the_k_sum's_error_in_the_conductance_percent": 0.3}, "LAK": {"specific_resistance_fOhm_m2": 0.123, "conductance_per_fOhm_m2": 0.9872, "perfect_crystal's_ballistic_conductance_per_fOhm_m2": {"lower grain": 1.11, "upper grain": 1.13}, "percent_of_channels_reflected": {"lower grain": 11.4, "upper grain": 12.8}, "percent_that_must_reflect_for_want_of_a_channel_at_the_same_wavevector_of_this_cell": {"lower grain": 3.0, "upper grain": 5.0}, "program's_estimate_of_the_k_sum's_error_in_the_conductance_percent": 0.3}}, "range_across_methods_as_percent_of_their_mean": 2.1, "resistivity_that_one_such_boundary_across_a_line_every_10_nm_would_add_uOhm_cm": {"r²SCAN": 1.2, "PBEsol": 1.21, "LAK": 1.23}, "the_boundary": {"about": "In r²SCAN, for the clean boundary in the periodic bicrystal. A bond joins atoms within 3.05 Å. An atom is disturbed if its neighbours lie, as a root mean square, over a tenth of the shortest bond from their places in either grain.", "lattice_constants_A": [3.576, 3.576, 3.576], "energy_J_m2": 0.683, "excess_volume_A3_per_A2": 0.22, "repeat's_area_A2": 48.3, "the_boundary's_plane_is": "no mirror or glide plane", "disturbed_atoms_per_nm2": 62.2, "net_bonds_missing_per_nm2": 6.2, "shortest_distances_A": {"bicrystal": {"Cu–Cu": 2.38}, "bulk": {"Cu–Cu": 2.53}}}, "its_electrons": {"method": "r²SCAN", "percent_reflected_at_0.15_eV_below_the_Fermi_level_at_it_and_0.15_eV_above": [11, 12, 13], "least_and_most_Bader_charge_e": {"between_the_crystals": {"Cu": [-0.03, 0.03]}, "in_the_lower_crystal": {"Cu": 0.0}}}, "structure": {"repeat_in_the_plane_A": [[2.5284, 0.0, 0.0], [0.0, 19.0888, 0.0]], "lower_crystal": {"fills_the_heights_below_A": 4.752, "vectors_A": [[-2.5284, 0.0, 0.0], [0.0, -19.0888, 0.0], [1.2642, 2.1768, 0.2368]], "atoms_A": [["Cu", 1.896, 18.0, 7.712]]}, "atoms_between_A": [["Cu", 1.896, 10.971, 4.86], ["Cu", 0.632, 13.15, 5.118], ["Cu", 1.896, 15.318, 5.337], ["Cu", 0.632, 17.5, 5.572], ["Cu", 1.896, 0.59, 5.834], ["Cu", 0.632, 2.756, 6.046], ["Cu", 1.896, 4.939, 6.279], ["Cu", 0.632, 7.12, 6.547], ["Cu", 1.896, 9.284, 6.745], ["Cu", 0.632, 11.472, 6.984], ["Cu", 1.896, 13.655, 7.274], ["Cu", 0.632, 15.812, 7.451], ["Cu", 1.896, 18.003, 7.695], ["Cu", 0.632, 1.097, 7.997], ["Cu", 1.896, 3.248, 8.152], ["Cu", 0.632, 5.443, 8.4], ["Cu", 1.896, 7.624, 8.716], ["Cu", 0.632, 9.773, 8.839], ["Cu", 1.896, 11.977, 9.106], ["Cu", 0.632, 14.158, 9.466], ["Cu", 1.896, 16.298, 9.536], ["Cu", 0.632, 18.504, 9.819], ["Cu", 1.896, 1.588, 10.21], ["Cu", 0.632, 3.725, 10.222], ["Cu", 1.896, 5.925, 10.527], ["Cu", 1.896, 10.239, 10.89], ["Cu", 0.632, 8.097, 10.939], ["Cu", 0.632, 12.436, 11.242], ["Cu", 0.632, 16.746, 11.575], ["Cu", 1.896, 14.608, 11.743], ["Cu", 1.896, 18.915, 11.966], ["Cu", 1.896, 4.121, 12.255], ["Cu", 0.632, 1.982, 12.508], ["Cu", 0.632, 6.279, 12.673], ["Cu", 0.632, 10.562, 12.918], ["Cu", 1.896, 8.42, 13.235], ["Cu", 1.896, 12.709, 13.39], ["Cu", 1.896, 16.944, 13.617], ["Cu", 0.632, 14.815, 14.101], ["Cu", 0.632, 0.002, 14.112], ["Cu", 0.632, 4.234, 14.304], ["Cu", 1.896, 6.385, 14.815], ["Cu", 1.896, 2.115, 14.84], ["Cu", 1.896, 10.602, 14.966], ["Cu", 0.632, 12.726, 15.532], ["Cu", 0.632, 8.496, 15.537], ["Cu", 0.632, 16.903, 15.687], ["Cu", 1.896, 0.025, 16.243], ["Cu", 1.896, 4.24, 16.386], ["Cu", 1.896, 14.779, 16.485], ["Cu", 0.632, 6.451, 16.951], ["Cu", 0.632, 10.583, 17.045], ["Cu", 0.632, 2.128, 17.192], ["Cu", 1.896, 17.111, 17.756], ["Cu", 1.896, 8.549, 17.895], ["Cu", 0.632, 12.937, 17.909], ["Cu", 0.632, 4.494, 18.462], ["Cu", 1.896, 0.353, 18.625], ["Cu", 0.632, 15.226, 18.767], ["Cu", 1.896, 11.057, 19.091], ["Cu", 0.632, 6.842, 19.334], ["Cu", 1.896, 2.635, 19.483], ["Cu", 0.632, 17.589, 19.829], ["Cu", 1.896, 13.401, 20.028], ["Cu", 0.632, 9.177, 20.135], ["Cu", 1.896, 5.01, 20.534], ["Cu", 0.632, 0.831, 20.751], ["Cu", 1.896, 15.725, 20.938], ["Cu", 0.632, 11.541, 21.193], ["Cu", 1.896, 7.371, 21.436], ["Cu", 0.632, 3.16, 21.65], ["Cu", 1.896, 18.076, 21.936], ["Cu", 0.632, 13.89, 22.15], ["Cu", 1.896, 9.696, 22.327], ["Cu", 0.632, 5.526, 22.634], ["Cu", 1.896, 1.335, 22.87], ["Cu", 0.632, 16.227, 23.083], ["Cu", 1.896, 12.044, 23.316], ["Cu", 0.632, 7.872, 23.56], ["Cu", 1.896, 3.678, 23.788], ["Cu", 0.632, 18.58, 24.049], ["Cu", 1.896, 14.391, 24.277], ["Cu", 0.632, 10.205, 24.488], ["Cu", 1.896, 6.028, 24.752], ["Cu", 0.632, 1.841, 24.99], ["Cu", 1.896, 16.734, 25.218], ["Cu", 0.632, 12.548, 25.449], ["Cu", 1.896, 8.372, 25.688], ["Cu", 0.632, 4.182, 25.923], ["Cu", 1.896, -0.005, 26.168], ["Cu", 0.632, 14.895, 26.405], ["Cu", 1.896, 10.71, 26.635]], "upper_crystal": {"fills_the_heights_above_A": 26.755, "vectors_A": [[2.5284, 0.0, 0.0], [0.0, 19.0888, 0.0], [-1.2642, -4.1861, 0.2368]], "atoms_A": [["Cu", 0.632, 7.865, 23.559]]}}, "run_times": ["r²SCAN relaxation between two leads, in our DFT code (152 atoms): 20 s on one H200.", "r²SCAN transmission in our DFT code, in which at least one calculation stopped for want of memory (218 atoms): 1,646 s on 32 vCPUs (Intel Xeon).", "r²SCAN transmission in our DFT code (218 atoms): 494 s on one H100.", "PBEsol transmission in our DFT code (218 atoms): 6,835 s on 32 vCPUs (AMD EPYC).", "LAK transmission in our DFT code, in which at least one calculation stopped for want of memory: 591 s on 32 vCPUs (AMD EPYC).", "LAK transmission in our DFT code (218 atoms): 551 s on one H100."]}